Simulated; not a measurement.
{"formula": "Ag5AuZn2", "space_group": "Pbam", "property": "Bader charges", "method": {"name": "r²SCAN, with Bader's analysis of the density", "program": "our DFT code", "known_error": "In our tests on over 100 crystals, our DFT code's and VASP's mean charges of an element differed by 0.01 e in the median, and by about 0.3 e at most, in perchlorates, where our DFT code's match a calculation with all the electrons."}, "notes": ["A Bader charge is not an oxidation state: in a salt it's usually smaller, and in an alloy it also counts how the atoms share the space.", "Our own script averages the atoms' charges, and gives any maximum of the density on a bond between two like atoms of a non-metal or metalloid to those atoms.", "Electrons between the atoms, as in an electride, count as an atom's unless the density has a maximum there.", "The values leave out spin–orbit coupling."], "values": {"mean_charges_e": {"Ag": -0.05, "Au": -0.56, "Zn": 0.4}, "mean_basin_volumes_Å3": {"Ag": 17.0, "Au": 20.3, "Zn": 13.3}}, "structure": {"cell": {"a": 5.729, "b": 11.467, "c": 4.017}, "sites": [["Ag", "2a", 0, 0, 0], ["Ag", "4g", 0.0189, 0.249, 0], ["Ag", "4h", 0.235, 0.8717, 0.5], ["Au", "2c", 0, 0.5, 0], ["Zn", "4h", 0.2326, 0.6209, 0.5]], "relaxed_in": "r²SCAN", "starting_structure": "a calculated one from the Alexandria database"}, "ground_state": {"method": "r²SCAN", "program": "our DFT code", "energy_above_hull_meV_per_atom": 24, "magnetic_order": "none"}, "run_times": {"this_property": ["Our DFT code, r²SCAN single point with Bader charges (16 atoms, 324 k-points): 24 s on 16 vCPUs (Intel Xeon)."]}}